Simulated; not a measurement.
{"formula": "Na4FeIn3O8", "space_group": "R-3m", "property": "relaxed structure and formation energy", "method": {"name": "r²SCAN+U (U = 2.5 eV on Fe)", "program": "dft", "known_error": "On oxides and halides with a U in our tests, it missed measured formation enthalpies by 0.03 eV per atom and volumes by 1% on average. Its competing phases and elements may have used any of our builds. Put on one zero, their energies agreed within 0.13 meV per atom in nine of ten, but about one magnetic run in fifty ended in another state."}, "notes": ["A learned potential took the relaxation's first steps, and DFT finished it. No distortion of lower symmetry was looked for, except any that an order of spins or orbitals brings, so the crystal may be unstable against one.", "The hull is built from a list of measured and predicted phases of these elements, in the same method. Most of those were relaxed by a learned potential and then loosely by DFT, which in a few left the potential's cell as it was.", "The energies of the metals with a U, and of O₂, F₂ and Cl₂, each have a shift that is fitted to measured formation enthalpies.", "A label such as Na1 counts that element's sites, in the structure's order.", "The formation energy is relative to bcc Na, Fe's fitted energy, tetragonal In and O₂'s fitted energy.", "Our list of phases has no other structure of this formula, so none was compared.", "In our tests on oxides, the gap in r²SCAN with a U missed measured ones by 0.5 eV on average, and was about as often too wide as too narrow.", "r²SCAN+U can choose the wrong magnetic order, or give one to a crystal that really has none."], "structure": {"cell": {"a": 6.385, "c": 16.244}, "sites": [["Na", "3a", 0, 0, 0], ["Na", "9e", 0.5, 0, 0], ["Fe", "3b", 0, 0, 0.5], ["In", "9d", 0.5, 0, 0.5], ["O", "6c", 0, 0, 0.2384], ["O", "18h", 0.1599, 0.8401, 0.5699]], "relaxed_in": "r²SCAN+U (U = 2.5 eV on Fe)", "before_relaxation": {"source": "a calculated one from the Alexandria database", "space_group": "R-3m", "cell": {"a": 6.466, "c": 16.535}, "sites": [["Na", "3a", 0, 0, 0], ["Na", "9e", 0.5, 0, 0], ["Fe", "3b", 0, 0, 0.5], ["In", "9d", 0.5, 0, 0.5], ["O", "6c", 0, 0, 0.2382], ["O", "18h", 0.1591, 0.8409, 0.5696]]}}, "values": {"formation_energy_eV_per_atom": -1.896, "energy_above_hull_meV_per_atom": 19, "band_gap_eV": 2.54, "density_g_per_cm3": 5.39, "volume_Å3_per_atom": 11.95, "magnetic_order": "antiferromagnetic", "kind_of_order_is_decided_in_this_method": true, "net_moment_μB_per_formula_unit": 0.0, "dimensions_of_bonding": 3, "is_polar": false, "nearest_neighbours_Å": {"Fe–O": 2.1, "In–O": 2.18, "Na–O": 2.4}, "neighbours": {"Na1": "6 O at 2.48 Å [NaO₆ octahedron, angles 84 to 96°]", "Na2": "6 O at 2.40 Å [NaO₆ octahedron, angles 79 to 101°]", "Fe": "6 O at 2.10 Å [FeO₆ octahedron, angles 86 to 94°]", "In": "6 O (2 at 2.18 and 4 at 2.20 Å) [InO₆ octahedron, angles 82 to 98°]", "O1": "3 In at 2.18 Å and 3 Na at 2.40 Å", "O2": "1 Fe at 2.10 Å, 2 In at 2.20 Å and 3 Na (2 at 2.40 and 1 at 2.48 Å)"}, "shortest_distances_of_other_pairs_Å": {"Na–Na": 3.19, "Fe–In": 3.19, "In–In": 3.19, "Na–Fe": 3.28, "Na–In": 3.28}, "lowest_mixture_of_other_formulas": [{"formula": "NaInO2", "space_group": "R-3m", "share_of_atoms": 0.75, "formation_energy_eV_per_atom": -1.954, "structure_is_from": "the Materials Project"}, {"formula": "NaFeO2", "space_group": "R-3m", "share_of_atoms": 0.25, "formation_energy_eV_per_atom": -1.797, "structure_is_from": "the Materials Project"}], "energy_above_that_mixture_meV_per_atom": 19}, "notes_on_the_results": {"notes": ["Through its 6 O, Na1 shares edges with 6 Na and 6 In, and corners with 6 Fe. Through its 6 O, Na2 shares edges with 6 Na, 2 Fe and 4 In, and corners with 6 In. Through its 6 O, Fe shares edges with 6 Na and 6 In, and corners with 6 Na. Through its 6 O, In shares edges with 6 Na, 2 Fe and 4 In, and corners with 6 Na.", "Occupations of the d shells' natural orbitals, out of 1 for each spin, with U = 2.5 eV on Fe: Fe, majority 1.00 × 3, 0.99 × 2 and minority 0.28, 0.27, 0.07 × 3.", "Whether the band gap is direct is left open, since the calculated cell, of 32 atoms, is nearly 8 copies of a smaller one, whose bands it folds together."]}, "run_times": {"relaxation_and_ground_state": ["The learned potential PET-OMat, first guess at the structure, which DFT may not use (16 atoms): 11 s on 4 vCPUs (Intel Xeon).", "r²SCAN+U single point, 6 runs: from 11 s (16 atoms, 4×4×4 k-mesh, light settings) to 31 s (16 atoms, 6×6×6 k-mesh, spin-polarised) on 4 vCPUs (Intel Xeon), summing to 2.0 min.", "r²SCAN+U single point, 3 runs (32 atoms, spin-polarised): from 9 s (32 k-points, light settings) to 39 s (108 k-points) on 16 vCPUs (Intel Xeon), summing to 59 s.", "r²SCAN+U relaxation (16 atoms, 4×4×4 k-mesh, spin-polarised, 6 steps): 12 s on 16 vCPUs (Intel Xeon).", "r²SCAN+U single point with band energies, 2 runs (32 atoms, 108 k-points, spin-polarised): 25 s (bands at 84 k-points) and 43 s (bands at 5 k-points) on 16 vCPUs.", "Together these used 46 vCPU-minutes."]}}